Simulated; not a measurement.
{"formula": "La2Ga3Ge2", "space_group": "C2/m", "property": "relaxed structure and formation energy", "method": {"name": "r²SCAN", "program": "dft", "known_error": "On alloys and other crystals with few anions or none in our tests, it missed measured formation enthalpies by 0.05 eV per atom and volumes by 1.5% on average. Its competing phases and elements may have used any of our builds. Put on one zero, their energies agreed within 0.13 meV per atom in nine of ten, but about one magnetic run in fifty ended in another state."}, "notes": ["A learned potential took the relaxation's first steps, and DFT finished it. No distortion of lower symmetry was looked for, except any that an order of spins or orbitals brings, so the crystal may be unstable against one.", "The hull is built from a list of measured and predicted phases of these elements, in the same method. Most of those were relaxed by a learned potential and then loosely by DFT, which in a few left the potential's cell as it was.", "The states at the Fermi level are averaged over about 0.1 eV.", "A label such as Ga1 counts that element's sites, in the structure's order.", "The formation energy is relative to double hcp La, α-Ga and diamond Ge.", "Our list of phases has no other structure of this formula, so none was compared."], "values": {"formation_energy_eV_per_atom": -0.689, "energy_above_hull_meV_per_atom": 58, "cohesive_energy_eV_per_atom": 4.14, "band_gap_eV": 0.0, "states_at_fermi_level_per_eV_per_atom": 0.36, "unenhanced_sommerfeld_coefficient_mJ_per_K2_per_mol_of_atoms": 0.84, "density_g_per_cm3": 6.53, "volume_Å3_per_atom": 22.97, "magnetic_order": "none", "dimensions_of_bonding": 3, "is_polar": false, "nearest_neighbours_Å": {"Ga–Ga": 2.46, "Ga–Ge": 2.53, "La–Ge": 3.16}, "neighbours": {"La": "5 Ge at 3.16 to 3.50 Å and 7 Ga at 3.23 to 3.38 Å", "Ga1": "2 Ga at 2.55 Å (180° apart), 4 Ge at 2.99 Å and 4 La at 3.32 Å", "Ga2": "2 Ga at 2.46 and 2.55 Å, 2 Ge at 2.53 Å and 5 La (2 at 3.23, 2 at 3.35 and 1 at 3.38 Å)", "Ge": "4 Ga (2 at 2.53 and 2 at 2.99 Å, the nearest two 112° apart) and 5 La at 3.16 to 3.50 Å"}, "lowest_mixture_of_other_formulas": [{"formula": "LaGaGe", "space_group": "P3m1", "share_of_atoms": 0.643, "formation_energy_eV_per_atom": -0.86, "structure_is_from": "Alexandria"}, {"formula": "LaGa3", "space_group": "C2/m", "share_of_atoms": 0.286, "formation_energy_eV_per_atom": -0.682, "structure_is_by_analogy": true}, {"formula": "Ge", "share_of_atoms": 0.071}], "energy_above_that_mixture_meV_per_atom": 58}, "structure": {"cell": {"a": 11.651, "b": 4.181, "c": 6.624, "beta": 94.77}, "sites": [["La", "4i", 0.3506, 0, 0.2674], ["Ga", "2a", 0, 0, 0], ["Ga", "4i", 0.072, 0, 0.3746], ["Ge", "4i", 0.3529, 0, 0.7831]], "relaxed_in": "r²SCAN", "before_relaxation": {"source": "a calculated one from the Alexandria database", "space_group": "C2/m", "cell": {"a": 11.561, "b": 4.222, "c": 6.678, "beta": 95.28}, "sites": [["La", "4i", 0.3532, 0, 0.2649], ["Ga", "2a", 0, 0, 0], ["Ga", "4i", 0.076, 0, 0.3796], ["Ge", "4i", 0.35, 0, 0.7832]]}}, "notes_on_the_results": {"notes": ["The relaxed crystal is itself among the listed phases, one from Alexandria.", "No moments survive from a start with parallel spins."]}, "run_times": {"relaxation_and_ground_state": ["The learned potential PET-MAD, first guess at the structure, which DFT may not use (7 atoms): 13 s on 4 vCPUs (AMD EPYC).", "r²SCAN single point, 3 runs (7 atoms): from 9 s (216 k-points, light settings) to 18 s (216 k-points, spin-polarised, light settings) on 4 vCPUs (AMD EPYC), summing to 42 s.", "r²SCAN single point (7 atoms, 576 k-points): 8 s on 16 vCPUs (AMD EPYC).", "r²SCAN relaxation (7 atoms, 240 k-points, 6 steps): 14 s on 16 vCPUs (AMD EPYC).", "r²SCAN single point with band energies (7 atoms, 288 k-points, bands at 424 k-points): 11 s on 16 vCPUs (AMD EPYC).", "Together these used 12 vCPU-minutes."]}}